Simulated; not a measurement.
{"formula": "KV2TeO8", "space_group": "C2/m", "property": "orbital make-up of the electronic states", "method": {"name": "r²SCAN, with Löwdin's projections of the states", "program": "our DFT code", "known_error": "In our tests on 61 crystals, our DFT code and VASP agreed within 0.05 eV on a centre and 1 point on a share nine times in ten, but another choice of orbitals often changes a share by 10 to 60% of itself, and typically moves a centre by 0.1 eV, or by 0.3 for an early metal's d and 0.7 for a metal's p."}, "notes": ["Our DFT code projects the states on free atoms' orbitals, made orthogonal by Löwdin's method, and our own script averages over energy, so counts and shares are approximate.", "A shell's centre is the mean energy of the middle 80% of its filled states, over all its element's atoms, and its marks are the means around their 10% and 90% points. Its count includes its share of the bonds, so a formally empty shell has one too.", "What a shell has below the lowest energy that is counted, as in the 2s bands of N, O and F, is left out, so its count can be short.", "Energies are from the Fermi level, and states are counted down to −12 eV, or −17 for K 3p and Te 5s. A shell may have gaps between its marks, so its centre is a mean and needn't be a level. Weight in a distant band can pull a mark far out, and the centre too.", "Densities of states are of both spins, and are converged to about 5%, except beside narrow peaks and in dips. Those at the Fermi level are averaged over about 0.1 eV, so beside a steep edge they take in its tail.", "The empty d shell of K isn't projected on, though those of Ca, Sr and Ba are. So the other atoms' figures take in part of that weight, and can read up to about a fifth higher than they would beside one of those three.", "The rest of the states lies in shells that aren't named, such as most elements' outer s, or in no orbital, as between the atoms. Most metals' empty p shells aren't projected on, so their neighbours' counts and shares take in part of that weight.", "These states are calculated without spin–orbit coupling, which would split Te 5p."], "structure": {"cell": {"a": 8.708, "b": 5.711, "c": 7.771, "beta": 94.2}, "sites": [["K", "2a", 0, 0, 0], ["V", "4i", 0.3752, 0, 0.7074], ["Te", "2c", 0, 0, 0.5], ["O", "4i", 0.2272, 0, 0.5427], ["O", "4i", 0.3102, 0, 0.8958], ["O", "8j", 0.0152, 0.242, 0.3165]], "relaxed_in": "r²SCAN", "starting_structure": "a calculated one from the Alexandria database"}, "values": {"filled_shells": {"K 3p": {"electrons_per_atom": 6.0, "centre_eV": -13.12, "lower_mark_eV": -13.2, "upper_mark_eV": -13.0}, "V 3d": {"electrons_per_atom": 2.9, "centre_eV": -5.08, "lower_mark_eV": -7.0, "upper_mark_eV": -2.8}, "Te 5s": {"electrons_per_atom": 1.0, "centre_eV": -10.1, "lower_mark_eV": -12.1, "upper_mark_eV": -0.2}, "Te 5p": {"electrons_per_atom": 1.3, "centre_eV": -7.88, "lower_mark_eV": -8.1, "upper_mark_eV": -6.4}, "O 2p": {"electrons_per_atom": 4.8, "centre_eV": -4.46, "lower_mark_eV": -6.9, "upper_mark_eV": -3.1}}, "states_at_the_fermi_level_per_eV_per_atom": 0.2, "mean_states_per_eV_per_atom_in_ranges_from_the_fermi_level": {"−1.5 to 0 eV": 0.056, "−0.3 to 0 eV": 0.28, "0 to 0.3 eV": 0.19, "0 to 1.5 eV": 0.19}, "shares_at_the_fermi_level_percent": {"O 2p": 36, "V 3d": 32, "Te 5s": 22, "the rest": 10}, "states_at_the_fermi_level_per_eV_per_atom_of_its_element": {"V 3d": 0.38, "Te 5s": 0.53, "Te 5p": 0.008, "O 2p": 0.11}}, "ground_state": {"method": "r²SCAN", "program": "our DFT code", "energy_above_hull_meV_per_atom": 53, "magnetic_order": "none"}, "notes_on_the_results": {"notes": ["Within 1.5 eV of the Fermi level the density of states, per eV and atom and averaged over about 0.1 eV, is highest (0.73) at the upper end of that range. Unaveraged, it is under 0.002, as in a gap or a very light band, from about −2.58 to −0.28 eV.", "The remaining notes are on the crystal's structure and ground state.", "The ground state's Fermi level lies about 0.3 eV above a gap of about 2.3 eV, with 1 electron between them for every 12 atoms, and about 0.6 eV below a gap of about 0.4 eV, with 1 hole between them for every 12 atoms."]}, "run_times": {"this_property": ["Our DFT code, r²SCAN single point with density of states (12 atoms, 320 k-points, 1,764-point k-mesh for the density of states): 40 s on 16 vCPUs (Intel Xeon)."]}}